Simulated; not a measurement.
{"subject": "Diffusion of one Ir adatom on Ta(110) under 3% of biaxial compression", "series": ["Adatoms on Ta(110) under 3% of biaxial compression, in which the adatom changes", "Ir adatoms on Ta(110), under strain, in which the biaxial strain changes"], "substrate": "The cell has Ta₆₄ and one adatom, in 11.07 × 11.07 Å at 109°, and is 22.5 Å high. It was cut from the bcc crystal (a = 3.294 Å in r²SCAN+rVV10), with close-packed rows along x, and its lowest 32 atoms are held. The clean slab was relaxed in each semilocal method, also from one random shake, which found nothing lower by over 0.02 eV. No other reconstruction was tried, whatever the real face does.", "method": {"r²SCAN+rVV10": "Plane-wave PAW in the DFT code, with a cutoff of 570 eV (the middle of a smooth one), 3 × 3 k-points centred on Γ, Gaussian smearing of 0.15 eV extrapolated to zero, and a dipole correction. Sites and saddles were run without spin, unless a test of each found a lower magnetic state. Each site and saddle is converged to 0.03 eV/Å on DFT's own forces, and each saddle's DFT curvature along its path is negative or nearly zero, unless a doubt says otherwise. Forces had an SCF tolerance of 1e-6 eV an atom, which is looser than the default. Each energy had the default, and the program's search for lower electronic states.", "PBEsol": "Converged in the same way at its own lattice constant (-0.4%), with a cutoff of 420 eV. Its points began at r²SCAN+rVV10's, and it had no search of its own for other sites or paths.", "RPBE": "Converged in the same way at its own lattice constant (+1.4%), with a cutoff of 420 eV. Its points began at r²SCAN+rVV10's, and it had no search of its own for other sites or paths.", "search": "The learned potential PET-MAD-S v1.6.0 and then PET-OMAD-S v1.0.0, corrected to this case's 11 r²SCAN+rVV10 points, proposed the structures. From 6 unlike places it found 1 site and traced 2 paths between sites, and 1 exchange with one surface atom, of which DFT followed the lowest if it came within about 0.6 eV of the hops. Every energy here is DFT's, but which sites a saddle joins, and the stability of each point in other directions, rest on that corrected potential. An exchange that DFT didn't follow can still end far below the adatom's lowest site.", "left_out": "The energies have no zero-point or thermal part, and no spin–orbit coupling. The cell is neutral, and the surface has no defects but those named."}, "known_errors": ["No measurement on a strained, capped, alloyed or partly covered metal was compared. Against 87 measured barriers on flat faces, mostly of metals, r²SCAN+rVV10's median error is 26% (0.08 eV), more often too high than too low, which misses our mark of 20%. Between cases that share an adatom or a substrate and differ by over 0.1 eV, it has the right order in 169 of 186 pairs, with a mean error of 47% of the mean difference. The measurements have errors too, and those of different laboratories sometimes differ severalfold. On the 67 that all three have, the median errors are 25% in r²SCAN+rVV10, 26% in PBEsol and 19% in RPBE.", "Against 26 measured adsorption energies of metal atoms, nearly all on metals, r²SCAN+rVV10's median error is 26% (0.53 eV; always guessing the measured median gives 15%), and it binds too strongly in 21. That misses our mark of 10%.", "A harder search from other starts, begun on another potential, was made for 24 random cases of this sort. It changed none of 31 barriers by over 0.03 eV, and 2 more had a value in only one of the searches. Rearranged structures are only met by chance, and it met one over 0.1 eV below the usual search's lowest in 1 of those cases. In one its lowest site was 1.6 eV (20%) higher.", "In 15 random cases on flat metals, two more layers with a finer k-mesh and more vacuum changed barriers by a mean of 0.01 eV (2% of their mean size) and at most 0.03 eV, and adsorption energies by a mean of 0.04 eV (1% or less of their mean size) and at most 0.14 eV. In 1 case the larger cell gave no barrier. In one more the two cells' lowest sites were unlike structures, 2.8 eV apart.", "In 11 random cases on flat metals, a wider cell changed barriers by a mean of 0.01 eV (3% of their mean size) and at most 0.07 eV, and adsorption energies by a mean of 0.04 eV (1% of their mean size) and at most 0.11 eV. In one more the two cells' lowest sites were unlike structures, 1.1 eV apart."], "meanings": "An adsorption energy is from the clean slab and the free atom, and is negative where the atom binds. A barrier for hopping is the highest saddle on the lowest route that was found from the adatom's lowest site to a copy of it, less that site's energy. A structure counts as rearranged, and not as a site, if an atom of the slab has left its place, or if the adatom lies over 2 Å below where it would touch the slab from above (by covalent radii).", "energies_eV": {"barrier for hopping, in the easiest direction": {"r²SCAN+rVV10": 0.755, "PBEsol": 0.735, "RPBE": 0.722}, "adsorption energy": {"r²SCAN+rVV10": -8.411, "PBEsol": -8.892, "RPBE": -7.601}}, "agreement_between_methods": ["The barrier for hopping spans 0.033 eV among these 3 methods, or 4% of their mean size.", "The adsorption energy spans 1.291 eV among these 3 methods, or 16% of their mean size.", "They agree on the sign of each energy that more than one of them gives."], "rates_per_second": {"about": "At 25, 100, 250 and 400 °C, for crossing one copy of that saddle from the site that its barrier counts from, by transition-state theory with no tunnelling or recrossing. Every method takes r²SCAN+rVV10's prefactors, which treat the adatom alone, on a held slab, as a quantum harmonic oscillator. The prefactors haven't been checked against measurements, and an error of 0.1 eV in a barrier changes a rate 49-fold at 25 °C and 5.6-fold at 400 °C.", "hopping, in the easiest direction": {"prefactor": "1.3e12, 1.3e12, 1.3e12, 1.3e12 (from vibrations of 1.4, 3.4 and 5.2 THz at the site, and 3.4 and 5.4 THz across the saddle)", "r²SCAN+rVV10": "2.3e-1, 8.4e1, 7.1e4, 2.9e6", "PBEsol": "5.0e-1, 1.6e2, 1.1e5, 4.2e6", "RPBE": "8.3e-1, 2.3e2, 1.5e5, 5.2e6", "fastest_over_slowest": "3.6, 2.8, 2.1, 1.8"}}, "routes_in_r²SCAN+rVV10": {"barrier for hopping, in the easiest direction": "Routes of this height span the whole plane. On the corrected potential one of them has 1 move, of 2.8 Å, and advances by (-2.8, 0.0) Å."}, "sites_and_saddles_in_r²SCAN+rVV10": {"lowest site": {"place": "a long bridge (the lattice's own site)", "nearest_neighbours_A": "2 Ta at 2.45, 2 Ta at 2.78", "height_over_the_clean_slab's_outermost_atom_A": 1.77, "most_displaced_atom_of_the_slab": "Ta, by 0.11 Å", "adatom's_Bader_charge_e": -1.18, "adatom's_Hirshfeld_moment_muB": 0.0, "change_in_the_work_function_eV": -0.25, "atoms_around_the_adatom_A": "Ir 0.00 0.00 0.00; Ta -0.97 -1.37 -1.78; Ta 0.97 1.37 -1.78; Ta -1.82 1.28 -1.66; Ta 1.82 -1.29 -1.66; Ta 0.00 0.00 -4.13"}, "saddle of the hop": {"energy_over_the_lowest_site_eV": 0.755, "place": "a short bridge", "nearest_neighbours_A": "2 Ta at 2.40", "height_over_the_clean_slab's_outermost_atom_A": 1.81, "most_displaced_atom_of_the_slab": "Ta, by 0.17 Å", "adatom's_Bader_charge_e": -1.13, "adatom's_Hirshfeld_moment_muB": 0.0, "change_in_the_work_function_eV": -0.24, "adatom's_rough_share_of_the_motion_along_the_path": 0.93, "atoms_around_the_adatom_A": "Ir 0.00 0.00 0.00; Ta -0.53 1.42 -1.86; Ta 0.53 -1.42 -1.86; Ta -2.21 -1.23 -1.68; Ta 2.21 1.23 -1.68; Ta -3.31 1.34 -1.78; Ta 3.31 -1.34 -1.78"}}, "clean_surface": {"work_function_eV": {"r²SCAN+rVV10": 5.13, "PBEsol": 4.97, "RPBE": 4.76}, "top_layer's_d_band_centre_from_the_Fermi_level_eV": {"r²SCAN+rVV10": {"Ta": 1.27}}}, "free_atom": {"moment_muB": {"r²SCAN+rVV10": 3.0, "PBEsol": 3.0, "RPBE": 3.0}}, "run_times": ["r²SCAN+rVV10 relaxation of a bulk metal in the DFT code (1 atoms): 12 s on 8 vCPUs (AMD EPYC).", "r²SCAN+rVV10 relaxation of a clean slab (64 atoms): 727 s on 16 vCPUs (AMD EPYC).", "search for sites and paths on the learned potential PET-MAD-S v1.6.0 (65 atoms): 125 s on 8 vCPUs (AMD EPYC).", "r²SCAN+rVV10 single points that steer the search in the DFT code, 3 runs (65 atoms): 171 to 2,332 s each on 16 vCPUs (AMD EPYC 9755, Intel Xeon).", "search for sites and paths on the learned potential PET-OMAD-S v1.0.0, corrected to the DFT points so far, 2 runs (65 atoms): 116 to 152 s each on 8 vCPUs (AMD EPYC).", "r²SCAN+rVV10 points that settle a minimum, and its search for lower states, in the DFT code (65 atoms): 2,055 s on 16 vCPUs (Intel Xeon 6975P-C).", "r²SCAN+rVV10 points that settle a saddle, and its search for lower states, in the DFT code (65 atoms): 1,557 s on 16 vCPUs (AMD EPYC).", "r²SCAN+rVV10 single point of a clean slab, with the search for lower states, in the DFT code (64 atoms): 995 s on 16 vCPUs (AMD EPYC).", "r²SCAN+rVV10 states of a free atom in the DFT code (1 atoms): 242 s on 8 vCPUs (AMD EPYC).", "r²SCAN+rVV10 single points for the adatom's vibrations in the DFT code, 2 runs (65 atoms): 771 to 1,333 s each on 16 vCPUs (Intel Xeon, Intel Xeon 6975P-C).", "PBEsol relaxation of a bulk metal in the DFT code (1 atoms): 8 s on 8 vCPUs (AMD EPYC).", "PBEsol relaxation of a clean slab, 2 runs (64 atoms): 57 to 420 s each on 16 vCPUs (AMD EPYC, AMD EPYC 9755).", "PBEsol single point of a clean slab, with the search for lower states, in the DFT code (64 atoms): 898 s on 16 vCPUs (AMD EPYC 9755).", "PBEsol states of a free atom in the DFT code (1 atoms): 30 s on 8 vCPUs (AMD EPYC).", "PBEsol points that settle a minimum, and its search for lower states, in the DFT code (65 atoms): 858 s on 16 vCPUs (AMD EPYC).", "PBEsol points that settle a saddle, and its search for lower states, in the DFT code (65 atoms): 457 s on 16 vCPUs (AMD EPYC).", "RPBE relaxation of a bulk metal in the DFT code (1 atoms): 9 s on 8 vCPUs (AMD EPYC).", "RPBE relaxation of a clean slab, 2 runs (64 atoms): 37 to 647 s each on 16 vCPUs (AMD EPYC, Intel Xeon).", "RPBE single point of a clean slab, with the search for lower states, in the DFT code (64 atoms): 1,625 s on 16 vCPUs (Intel Xeon).", "RPBE states of a free atom in the DFT code (1 atoms): 49 s on 8 vCPUs (AMD EPYC).", "RPBE points that settle a minimum, and its search for lower states, in the DFT code (65 atoms): 519 s on 16 vCPUs (AMD EPYC).", "RPBE points that settle a saddle, and its search for lower states, in the DFT code (65 atoms): 839 s on 16 vCPUs (Intel Xeon)."]}